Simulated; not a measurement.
{"formula": "C15H14F2O3S", "space_group": "P-1", "property": "spin–orbit splittings at the band edges", "method": {"name": "r²SCAN with spin–orbit coupling", "program": "dft", "known_error": "In our tests on 11 semiconductors with no atom heavier than tellurium, r²SCAN's split-off energies were typically 5% under the measured ones (in Carrier and Wei, arXiv:cond-mat/0403409), while its gaps are usually too narrow, and its spin splittings have had only one test against measurement (Sakano et al., arXiv:1205.3005)."}, "notes": ["The bands, and so the gap, were made self-consistent with spin–orbit coupling, with no atom moved.", "The crystal has an inversion, which with time reversal keeps every level twofold, so no band's spins are split.", "Coordinates of k are in the reciprocal axes of the conventional cell.", "The remaining notes are on the crystal's structure and ground state.", "In a crystal of molecules, the gap in r²SCAN+rVV10 was typically 35 to 45% narrower than by G₀W₀ in our tests."], "caution": "The crystal's structure or ground state is in some doubt; see the notes after the results.", "structure": {"cell": {"a": 6.897, "b": 7.992, "c": 12.068, "alpha": 92.05, "beta": 95.9, "gamma": 104.4}, "sites": [["C", "2i", 0.0127, 0.0666, 0.219], ["C", "2i", 0.0146, 0.7915, 0.8391], ["C", "2i", 0.093, 0.0974, 0.8227], ["C", "2i", 0.1438, 0.8119, 0.9375], ["C", "2i", 0.1721, 0.5411, 0.6731], ["C", "2i", 0.2271, 0.1226, 0.9206], ["C", "2i", 0.2488, 0.9785, 0.9775], ["C", "2i", 0.2531, 0.9409, 0.5341], ["C", "2i", 0.277, 0.6419, 0.583], ["C", "2i", 0.3136, 0.1198, 0.5511], ["C", "2i", 0.3296, 0.8351, 0.606], ["C", "2i", 0.3459, 0.3014, 0.9612], ["C", "2i", 0.4501, 0.1988, 0.6407], ["C", "2i", 0.4673, 0.916, 0.697], ["C", "2i", 0.4729, 0.9053, 0.2858], ["H", "2i", 0.1142, 0.0852, 0.2955], ["H", "2i", 0.0705, 0.2087, 0.7794], ["H", "2i", 0.1583, 0.7004, 0.983], ["H", "2i", 0.155, 0.4027, 0.6574], ["H", "2i", 0.1856, 0.6035, 0.5027], ["H", "2i", 0.2532, 0.5826, 0.756], ["H", "2i", 0.2484, 0.3903, 0.9617], ["H", "2i", 0.3494, 0.9967, 0.0546], ["H", "2i", 0.362, 0.8444, 0.2164], ["H", "2i", 0.4169, 0.602, 0.5783], ["H", "2i", 0.423, 0.3041, 0.0451], ["H", "2i", 0.4595, 0.3515, 0.9053], ["H", "2i", 0.4682, 0.1647, 0.2473], ["H", "2i", 0.4981, 0.3386, 0.6515], ["O", "2i", 0.0311, 0.4332, 0.331], ["O", "2i", 0.0757, 0.543, 0.1439], ["O", "2i", 0.3259, 0.4156, 0.2497], ["S", "2i", 0.1196, 0.4147, 0.2161], ["F", "2i", 0.1241, 0.8725, 0.443], ["F", "2i", 0.2412, 0.2167, 0.4765]], "relaxed_in": "r²SCAN+rVV10", "starting_structure": "a measured one from the Crystallography Open Database"}, "values": {"r²SCAN_gap_without_the_coupling_eV": 4.09, "r²SCAN_gap_with_the_coupling_eV": 4.09, "valence_top_at": "zone-boundary point k = (0.5, 0, 0)", "conduction_bottom_at": "near k = (−0.42, 0.33, 0.25)", "valence_spin_splitting_meV": 0, "valence_spin_splitting_coefficient_α_eV_Å": 0, "conduction_spin_splitting_meV": 0, "conduction_spin_splitting_coefficient_α_eV_Å": 0}, "ground_state": {"method": "r²SCAN+rVV10", "program": "dft", "energy_above_hull_meV_per_atom": 230, "magnetic_order": "none"}, "notes_on_the_results": {"notes": ["Without the coupling, neither edge is a threefold level that lies clear of the other bands, so no split-off energy is given.", "The remaining notes are on the crystal's structure and ground state.", "Its volume ends 16% smaller and its cell's a ends 8% shorter than in the measured structure from which it began. The calculation leaves out thermal and zero-point expansion."]}, "run_times": {"this_property": ["r²SCAN single point, 2 runs (70 atoms): 17 s (18 k-points) and 17 s (72 k-points) on 16 vCPUs.", "r²SCAN single point with band energies, 3 runs (70 atoms, 18 k-points): from 13 s (bands at 15 k-points) to 23 s (bands at 94 k-points) on 16 vCPUs (AMD EPYC), summing to 58 s.", "r²SCAN+SOC single point with band energies (70 atoms, 18 k-points, with a search for the band edges over many further k-points): 35 s on 16 vCPUs (AMD EPYC).", "Together these used 34 vCPU-minutes."]}}